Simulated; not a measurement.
{"formula": "CsPb(CO3)2", "space_group": "C2/c", "property": "relaxed structure and formation energy", "method": {"name": "r²SCAN", "program": "dft", "known_error": "On oxides and halides in our tests, it missed measured formation enthalpies by 0.07 eV per atom and volumes by 1% on average. Its competing phases and elements may have used any of our builds. Put on one zero, their energies agreed within 0.13 meV per atom in nine of ten, but about one magnetic run in fifty ended in another state."}, "notes": ["The values with spin–orbit coupling rest on a further run, with no atom moved. All the others leave it out. In our tests on four compounds of Pb, formation energies lay 0.12 eV per atom below measured enthalpies on average without the coupling, and 0.03 below with it.", "The hull is built from a list of measured and predicted phases of these elements, in the same method. Most of those were relaxed by a learned potential and then loosely by DFT, which in a few left the potential's cell as it was.", "Without spin–orbit coupling, which lowers free atoms of Tl, Pb, Bi and Po, the cohesive energy is too high.", "The states at the Fermi level are averaged over about 0.1 eV.", "A label such as O1 counts that element's sites, in the structure's order.", "The formation energy is relative to bcc Cs, fcc Pb, graphite and O₂ molecules.", "Our list of phases has no other structure of this formula, so none was compared."], "values": {"formation_energy_eV_per_atom": -1.486, "energy_above_hull_meV_per_atom": 53, "cohesive_energy_eV_per_atom": 5.06, "band_gap_eV": 0.0, "states_at_fermi_level_per_eV_per_atom": 0.24, "unenhanced_sommerfeld_coefficient_mJ_per_K2_per_mol_of_atoms": 0.57, "density_g_per_cm3": 4.72, "volume_Å3_per_atom": 16.18, "magnetic_order": "none", "formation_energy_with_spin_orbit_eV_per_atom": -1.451, "band_gap_with_spin_orbit_eV": 0.0, "states_at_fermi_level_with_spin_orbit_per_eV_per_atom": 0.24, "dimensions_of_bonding": 3, "is_polar": false, "nearest_neighbours_Å": {"C–O": 1.27, "Pb–O": 2.36, "Cs–O": 3.04}, "neighbours": {"Cs": "10 O at 3.04 to 3.27 Å and 2 C at 3.36 Å [4 more C at 3.56 to 3.64 Å]", "Pb": "6 O (2 at 2.36, 2 at 2.41 and 2 at 2.47 Å) [PbO₆ octahedron, angles 77 to 106°]", "C": "3 O (1 at 1.27, 1 at 1.28 and 1 at 1.30 Å) and 1 Cs at 3.36 Å", "O1": "1 C at 1.27 Å, 1 Pb at 2.41 Å (C–O–Pb 131°) and 1 Cs at 3.04 Å", "O2": "1 C at 1.28 Å, 1 Pb at 2.47 Å (C–O–Pb 147°) and 2 Cs at 3.16 and 3.19 Å", "O3": "1 C at 1.30 Å, 1 Pb at 2.36 Å (C–O–Pb 123°) and 2 Cs at 3.14 and 3.27 Å"}, "lowest_mixture_of_other_formulas": [{"formula": "PbCO3", "space_group": "Pnma", "share_of_atoms": 0.5, "formation_energy_eV_per_atom": -1.494, "structure_is_from": "the Materials Project"}, {"formula": "Cs2C2O5", "space_group": "P2_1", "share_of_atoms": 0.45, "formation_energy_eV_per_atom": -1.755, "structure_is_from": "our own calculations"}, {"formula": "O2", "space_group": "C2/m", "share_of_atoms": 0.05, "formation_energy_eV_per_atom": -0.028, "structure_is_from": "the Materials Project"}], "energy_above_that_mixture_meV_per_atom": 53}, "structure": {"cell": {"a": 9.394, "b": 10.004, "c": 7.766, "beta": 117.53}, "sites": [["Cs", "4e", 0, 0.1079, 0.25], ["Pb", "4e", 0, 0.6445, 0.25], ["C", "8f", 0.2175, 0.3956, 0.2345], ["O", "8f", 0.0863, 0.3573, 0.0938], ["O", "8f", 0.1481, 0.1659, 0.7048], ["O", "8f", 0.2232, 0.5023, 0.333]], "relaxed_in": "r²SCAN", "before_relaxation": {"source": "a calculated one from the Alexandria database", "space_group": "C2/c", "cell": {"a": 9.619, "b": 10.221, "c": 7.891, "beta": 116.14}, "sites": [["Cs", "4e", 0, 0.1071, 0.25], ["Pb", "4e", 0, 0.6454, 0.25], ["C", "8f", 0.222, 0.3912, 0.2332], ["O", "8f", 0.1008, 0.3455, 0.0955], ["O", "8f", 0.1434, 0.1655, 0.6971], ["O", "8f", 0.2192, 0.4996, 0.3201]]}}, "notes_on_the_results": {"notes": ["DFT reaches this structure both by itself and after a learned potential has taken the relaxation's first steps. No distortion of lower symmetry was looked for, except any that an order of spins or orbitals brings, so the crystal may be unstable against one.", "Through its 6 O, Pb shares corners with 6 C. Through its 3 O, C shares corners with 3 Pb. That count leaves out Cs.", "No moments survive from a start with parallel spins.", "Its electrons could fill whole bands, but these overlap the next by at least 1.24 eV."]}, "run_times": {"relaxation_and_ground_state": ["The learned potential PET-MAD, first guess at the structure, which DFT may not use (20 atoms): 16 s on 4 vCPUs (AMD EPYC).", "r²SCAN single point, 3 runs (20 atoms): from 13 s (60 k-points, light settings) to 31 s (36 k-points, spin-polarised) on 4 vCPUs (Intel Xeon), summing to 67 s.", "r²SCAN single point, 2 runs (20 atoms): 5 s (60 k-points, spin-polarised, light settings) and 14 s (294 k-points) on 16 vCPUs.", "r²SCAN relaxation, 2 runs (20 atoms): 11 s (45 k-points, 6 steps) and 12 s (128 k-points, 7 steps) on 16 vCPUs.", "r²SCAN single point with band energies (20 atoms, 160 k-points, bands at 221 k-points): 9 s on 16 vCPUs (AMD EPYC).", "r²SCAN single point with density of states (20 atoms, 60 k-points, 480-point k-mesh for the density of states): 15 s on 16 vCPUs (Intel Xeon).", "r²SCAN+SOC single point with density of states (20 atoms, 60 k-points, 480-point k-mesh for the density of states): 72 s on 16 vCPUs (Intel Xeon).", "Together these used 42 vCPU-minutes."]}}